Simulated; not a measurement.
{"material": "amorphous Al₀.₉Zn₀.₁O₁.₂₄N₀.₁₄ on 4H-SiC", "family": "amorphous insulators on GaN and silicon carbide", "design": {"channel": "4H-SiC", "host": "Al", "guest": "Zn", "share": 0.1, "nitrogen": 0.1}, "what": "one periodic stack of amorphous Al₀.₉Zn₀.₁O₁.₂₄N₀.₁₄ and 4H-SiC(0001), with two interfaces", "formula": "Al44Zn5C120H24N8O71Si120", "method": "Quenched from the melt with the learned potential PET-MAD, and partly relaxed in r²SCAN with the channel's inner planes held. The barriers use this stack's line-up, HSE06 edges for the channel, and dielectric-dependent PBE0 edges for the vibrating glass. The channel is two mirrored halves, whose backs are capped with hydrogen and face each other across a gap.", "check_against_measurements": {"summary": "Barriers for holes were compared with 18 photoemission values from three groups, mostly of simple oxides on GaN. A change of insulator within one group's values was 0.63 eV off, against 1.03 eV for predicting no change, but among the metal oxides alone it was hardly better than predicting no change. Barriers for electrons failed the same check (1.6 eV off, no better than no change), and oxynitrides, the interface's own dipole and the other properties are unchecked.", "properties": {"barrier for holes": {"bar": "missed, with an error in a change of 0.63 eV, where 0.5 was allowed and predicting no change gives 1.03", "least_change_taken_as_resolved": "0.65 eV"}}, "failed": {"barrier for electrons": "an error in a change of 1.63 eV, against a bar of 0.50 and 1.60 for predicting no change"}}, "known_limit": "Against 12 measured cases on GaN and SiC, ten of this method's conduction edges were within about 0.8 eV, as often high as low. MgO's was about 3 eV too low, and that of an oxide of Al and Ti 1.5 eV too high. So a change in the barrier for electrons between insulators was no better than predicting none.", "caveats": ["By our own rule, a cell is partly crystallised if its cations' strongest Bragg peak is over half a perfect crystal's. Glassy ones have 0.15 to 0.4 of it, and some lie between.", "The hybrid's gaps of these glasses can miss those of real films by about 2 eV either way. Silica's is 9.9 eV against a measured 8.9 (Afanas'ev and Stesmans, 2000), and MgO's barriers on GaN are 2.3 eV for holes and 0.1 for electrons, against a measured 1.2 and 2.8 (Supardan and colleagues, 2019)."], "against_photoemission": "This very pair wasn't compared. In the check's Al₂O₃ on 4H-SiC, the insulator's conduction edge over the channel's valence edge is 0.82 eV below one group's measured value, and the barrier for holes is 0.71 eV above one group's measured value. Nitrogen moves the valence edge, and this design may miss by another amount.", "quench_ps": 13.8, "partly_crystallised": false, "strongest_bragg_peak_of_the_cations": 0.162, "barriers_ev": {"electrons": 0.523, "holes": 2.357}, "r2scan_gap_at_one_k_point_ev": 2.422, "largest_force_left_ev_angstrom": 0.106, "structure_from_learned_potential": {"lattice_angstrom": [[9.228, 5.328, 0.0], [-9.228, 5.328, 0.0], [0.0, 0.0, 44.73]], "sites_fractional": [["Si", 0.0008, 0.5095, 0.6118], ["Si", 0.1728, 0.8448, 0.6135], ["Si", 0.008, 0.0103, 0.6139], ["Si", 0.1719, 0.3482, 0.6146], ["Si", 0.3432, 0.6775, 0.6126], ["Si", 0.3393, 0.1741, 0.6121], ["Si", 0.5021, 0.5104, 0.6148], ["Si", 0.6718, 0.8409, 0.6123], ["Si", 0.5123, 0.0113, 0.6125], ["Si", 0.6728, 0.3399, 0.6138], ["Si", 0.8322, 0.6726, 0.6122], ["Si", 0.8455, 0.1814, 0.6148], ["C", 0.1723, 0.6763, 0.6001], ["C", 0.3398, 0.0074, 0.599], ["C", 0.1722, 0.1769, 0.5996], ["C", 0.3376, 0.5088, 0.5989], ["C", 0.506, 0.8423, 0.598], ["C", 0.5045, 0.3418, 0.5997], ["C", 0.6679, 0.673, 0.5982], ["C", 0.8409, 0.0096, 0.6002], ["C", 0.676, 0.1763, 0.5987], ["C", 0.8353, 0.5075, 0.5981], ["C", 0.004, 0.841, 0.5997], ["C", 0.0065, 0.3449, 0.5984], ["Si", 0.1677, 0.6682, 0.5568], ["Si", 0.3345, 0.0011, 0.5565], ["Si", 0.1674, 0.1688, 0.5569], ["Si", 0.3339, 0.5011, 0.5568], ["Si", 0.501, 0.8346, 0.5562], ["Si", 0.5008, 0.3351, 0.557], ["Si", 0.6662, 0.6671, 0.5564], ["Si", 0.8348, 0.0019, 0.5572], ["Si", 0.6686, 0.1685, 0.5567], ["Si", 0.833, 0.5005, 0.5563], ["Si", 0.0005, 0.8348, 0.5568], ["Si", 0.0008, 0.335, 0.5566], ["C", 0.1667, 0.5, 0.5424], ["C", 0.3333, 0.8333, 0.5424], ["C", 0.1667, 1.0, 0.5424], ["C", 0.3333, 0.3333, 0.5424], ["C", 0.5, 0.6667, 0.5424], ["C", 0.5, 0.1667, 0.5424], ["C", 0.6667, 0.5, 0.5424], ["C", 0.8333, 0.8333, 0.5424], ["C", 0.6667, 1.0, 0.5424], ["C", 0.8333, 0.3333, 0.5424], ["C", 0.0, 0.6667, 0.5424], ["C", 0.0, 0.1667, 0.5424], ["Si", 0.1667, 0.5, 0.5001], ["Si", 0.3333, 0.8333, 0.5001], ["Si", 0.1667, 1.0, 0.5001], ["Si", 0.3333, 0.3333, 0.5001], ["Si", 0.5, 0.6667, 0.5001], ["Si", 0.5, 0.1667, 0.5001], ["Si", 0.6667, 0.5, 0.5001], ["Si", 0.8333, 0.8333, 0.5001], ["Si", 0.6667, 1.0, 0.5001], ["Si", 0.8333, 0.3333, 0.5001], ["Si", 0.0, 0.6667, 0.5001], ["Si", 0.0, 0.1667, 0.5001], ["C", 0.1667, 0.6667, 0.486], ["C", 0.3333, 0.0, 0.486], ["C", 0.1667, 0.1667, 0.486], ["C", 0.3333, 0.5, 0.486], ["C", 0.5, 0.8333, 0.486], ["C", 0.5, 0.3333, 0.486], ["C", 0.6667, 0.6667, 0.486], ["C", 0.8333, 0.0, 0.486], ["C", 0.6667, 0.1667, 0.486], ["C", 0.8333, 0.5, 0.486], ["C", 0.0, 0.8333, 0.486], ["C", 0.0, 0.3333, 0.486], ["Si", 0.1667, 0.6667, 0.4438], ["Si", 0.3333, 0.0, 0.4438], ["Si", 0.1667, 0.1667, 0.4438], ["Si", 0.3333, 0.5, 0.4438], ["Si", 0.5, 0.8333, 0.4438], ["Si", 0.5, 0.3333, 0.4438], ["Si", 0.6667, 0.6667, 0.4438], ["Si", 0.8333, 0.0, 0.4438], ["Si", 0.6667, 0.1667, 0.4438], ["Si", 0.8333, 0.5, 0.4438], ["Si", 0.0, 0.8333, 0.4438], ["Si", 0.0, 0.3333, 0.4438], ["C", 1.0, 0.5, 0.4298], ["C", 0.1667, 0.8333, 0.4298], ["C", 0.0, 0.0, 0.4298], ["C", 0.1667, 0.3333, 0.4298], ["C", 0.3333, 0.6667, 0.4298], ["C", 0.3333, 0.1667, 0.4298], ["C", 0.5, 0.5, 0.4298], ["C", 0.6667, 0.8333, 0.4298], ["C", 0.5, 1.0, 0.4298], ["C", 0.6667, 0.3333, 0.4298], ["C", 0.8333, 0.6667, 0.4298], ["C", 0.8333, 0.1667, 0.4298], ["Si", 1.0, 0.5, 0.3875], ["Si", 0.1667, 0.8333, 0.3875], ["Si", 0.0, 0.0, 0.3875], ["Si", 0.1667, 0.3333, 0.3875], ["Si", 0.3333, 0.6667, 0.3875], ["Si", 0.3333, 0.1667, 0.3875], ["Si", 0.5, 0.5, 0.3875], ["Si", 0.6667, 0.8333, 0.3875], ["Si", 0.5, 1.0, 0.3875], ["Si", 0.6667, 0.3333, 0.3875], ["Si", 0.8333, 0.6667, 0.3875], ["Si", 0.8333, 0.1667, 0.3875], ["C", 0.1667, 0.6667, 0.3734], ["C", 0.3333, 0.0, 0.3734], ["C", 0.1667, 0.1667, 0.3734], ["C", 0.3333, 0.5, 0.3734], ["C", 0.5, 0.8333, 0.3734], ["C", 0.5, 0.3333, 0.3734], ["C", 0.6667, 0.6667, 0.3734], ["C", 0.8333, 0.0, 0.3734], ["C", 0.6667, 0.1667, 0.3734], ["C", 0.8333, 0.5, 0.3734], ["C", 0.0, 0.8333, 0.3734], ["C", 0.0, 0.3333, 0.3734], ["H", 0.1667, 0.6667, 0.3495], ["H", 0.3333, 0.0, 0.3495], ["H", 0.1667, 0.1667, 0.3495], ["H", 0.3333, 0.5, 0.3495], ["H", 0.5, 0.8333, 0.3495], ["H", 0.5, 0.3333, 0.3495], ["H", 0.6667, 0.6667, 0.3495], ["H", 0.8333, 0.0, 0.3495], ["H", 0.6667, 0.1667, 0.3495], ["H", 0.8333, 0.5, 0.3495], ["H", 0.0, 0.8333, 0.3495], ["H", 0.0, 0.3333, 0.3495], ["Si", 0.9966, 0.4975, 0.9994], ["Si", 0.1632, 0.8292, 0.0013], ["Si", 0.9972, 0.0006, 0.0013], ["Si", 0.1646, 0.3299, 0.9988], ["Si", 0.3323, 0.6654, 0.0008], ["Si", 0.3242, 0.1608, 0.9998], ["Si", 0.4988, 0.497, 0.9992], ["Si", 0.6655, 0.8324, 0.0012], ["Si", 0.4952, 0.9974, 0.0007], ["Si", 0.6615, 0.3313, 0.9988], ["Si", 0.831, 0.6645, 0.0002], ["Si", 0.8303, 0.1645, 0.9997], ["C", 0.1651, 0.664, 0.0145], ["C", 0.3293, 0.9971, 0.0142], ["C", 0.163, 0.165, 0.015], ["C", 0.3327, 0.4985, 0.0128], ["C", 0.4988, 0.8328, 0.0144], ["C", 0.4947, 0.3295, 0.0131], ["C", 0.6639, 0.664, 0.0137], ["C", 0.8306, 0.9982, 0.015], ["C", 0.6628, 0.1656, 0.013], ["C", 0.8288, 0.4964, 0.0138], ["C", 0.9982, 0.8327, 0.0138], ["C", 0.9984, 0.332, 0.013], ["Si", 0.1664, 0.666, 0.0566], ["Si", 0.3325, 0.9996, 0.0565], ["Si", 0.166, 0.1666, 0.0566], ["Si", 0.3332, 0.4995, 0.0559], ["Si", 0.4999, 0.8335, 0.0566], ["Si", 0.4991, 0.3329, 0.0559], ["Si", 0.6661, 0.6659, 0.0563], ["Si", 0.8331, 0.9999, 0.0567], ["Si", 0.6661, 0.1669, 0.0559], ["Si", 0.8322, 0.4989, 0.056], ["Si", 0.9999, 0.8333, 0.0565], ["Si", 0.9998, 0.3331, 0.0557], ["C", 0.1667, 0.5, 0.0702], ["C", 0.3333, 0.8333, 0.0702], ["C", 0.1667, 1.0, 0.0702], ["C", 0.3333, 0.3333, 0.0702], ["C", 0.5, 0.6667, 0.0702], ["C", 0.5, 0.1667, 0.0702], ["C", 0.6667, 0.5, 0.0702], ["C", 0.8333, 0.8333, 0.0702], ["C", 0.6667, 1.0, 0.0702], ["C", 0.8333, 0.3333, 0.0702], ["C", 0.0, 0.6667, 0.0702], ["C", 0.0, 0.1667, 0.0702], ["Si", 0.1667, 0.5, 0.1126], ["Si", 0.3333, 0.8333, 0.1126], ["Si", 0.1667, 1.0, 0.1126], ["Si", 0.3333, 0.3333, 0.1126], ["Si", 0.5, 0.6667, 0.1126], ["Si", 0.5, 0.1667, 0.1126], ["Si", 0.6667, 0.5, 0.1126], ["Si", 0.8333, 0.8333, 0.1126], ["Si", 0.6667, 1.0, 0.1126], ["Si", 0.8333, 0.3333, 0.1126], ["Si", 0.0, 0.6667, 0.1126], ["Si", 0.0, 0.1667, 0.1126], ["C", 0.1667, 0.6667, 0.1267], ["C", 0.3333, 0.0, 0.1267], ["C", 0.1667, 0.1667, 0.1267], ["C", 0.3333, 0.5, 0.1267], ["C", 0.5, 0.8333, 0.1267], ["C", 0.5, 0.3333, 0.1267], ["C", 0.6667, 0.6667, 0.1267], ["C", 0.8333, 0.0, 0.1267], ["C", 0.6667, 0.1667, 0.1267], ["C", 0.8333, 0.5, 0.1267], ["C", 0.0, 0.8333, 0.1267], ["C", 0.0, 0.3333, 0.1267], ["Si", 0.1667, 0.6667, 0.1689], ["Si", 0.3333, 0.0, 0.1689], ["Si", 0.1667, 0.1667, 0.1689], ["Si", 0.3333, 0.5, 0.1689], ["Si", 0.5, 0.8333, 0.1689], ["Si", 0.5, 0.3333, 0.1689], ["Si", 0.6667, 0.6667, 0.1689], ["Si", 0.8333, 0.0, 0.1689], ["Si", 0.6667, 0.1667, 0.1689], ["Si", 0.8333, 0.5, 0.1689], ["Si", 0.0, 0.8333, 0.1689], ["Si", 0.0, 0.3333, 0.1689], ["C", 1.0, 0.5, 0.1828], ["C", 0.1667, 0.8333, 0.1828], ["C", 0.0, 0.0, 0.1828], ["C", 0.1667, 0.3333, 0.1828], ["C", 0.3333, 0.6667, 0.1828], ["C", 0.3333, 0.1667, 0.1828], ["C", 0.5, 0.5, 0.1828], ["C", 0.6667, 0.8333, 0.1828], ["C", 0.5, 1.0, 0.1828], ["C", 0.6667, 0.3333, 0.1828], ["C", 0.8333, 0.6667, 0.1828], ["C", 0.8333, 0.1667, 0.1828], ["Si", 1.0, 0.5, 0.2252], ["Si", 0.1667, 0.8333, 0.2252], ["Si", 0.0, 0.0, 0.2252], ["Si", 0.1667, 0.3333, 0.2252], ["Si", 0.3333, 0.6667, 0.2252], ["Si", 0.3333, 0.1667, 0.2252], ["Si", 0.5, 0.5, 0.2252], ["Si", 0.6667, 0.8333, 0.2252], ["Si", 0.5, 1.0, 0.2252], ["Si", 0.6667, 0.3333, 0.2252], ["Si", 0.8333, 0.6667, 0.2252], ["Si", 0.8333, 0.1667, 0.2252], ["C", 0.1667, 0.6667, 0.2393], ["C", 0.3333, 0.0, 0.2393], ["C", 0.1667, 0.1667, 0.2393], ["C", 0.3333, 0.5, 0.2393], ["C", 0.5, 0.8333, 0.2393], ["C", 0.5, 0.3333, 0.2393], ["C", 0.6667, 0.6667, 0.2393], ["C", 0.8333, 0.0, 0.2393], ["C", 0.6667, 0.1667, 0.2393], ["C", 0.8333, 0.5, 0.2393], ["C", 0.0, 0.8333, 0.2393], ["C", 0.0, 0.3333, 0.2393], ["H", 0.1667, 0.6667, 0.2632], ["H", 0.3333, 0.0, 0.2632], ["H", 0.1667, 0.1667, 0.2632], ["H", 0.3333, 0.5, 0.2632], ["H", 0.5, 0.8333, 0.2632], ["H", 0.5, 0.3333, 0.2632], ["H", 0.6667, 0.6667, 0.2632], ["H", 0.8333, 0.0, 0.2632], ["H", 0.6667, 0.1667, 0.2632], ["H", 0.8333, 0.5, 0.2632], ["H", 0.0, 0.8333, 0.2632], ["H", 0.0, 0.3333, 0.2632], ["O", 0.9935, 0.6675, 0.9091], ["O", 0.6182, 0.0887, 0.9052], ["O", 0.3324, 0.8292, 0.909], ["Al", 0.3222, 0.8234, 0.9469], ["O", 0.4844, 0.3073, 0.7034], ["O", 0.0089, 0.0222, 0.7494], ["O", 0.9947, 0.2687, 0.7037], ["O", 0.2897, 0.7825, 0.7496], ["O", 0.1849, 0.3994, 0.8134], ["Al", 0.581, 0.8036, 0.782], ["N", 0.5199, 0.6945, 0.8986], ["O", 0.1719, 0.3155, 0.9629], ["Al", 0.613, 0.6011, 0.883], ["Al", 0.1698, 0.7226, 0.6788], ["Zn", 0.5769, 0.8965, 0.8987], ["O", 0.6624, 0.8294, 0.6486], ["O", 0.6807, 0.1014, 0.8433], ["N", 0.4954, 0.5094, 0.654], ["Al", 0.6645, 0.4136, 0.7191], ["Zn", 0.5046, 0.6679, 0.9413], ["O", 0.9071, 0.1251, 0.798], ["Al", 0.3331, 0.9256, 0.7242], ["O", 0.5324, 0.216, 0.8582], ["O", 0.9975, 0.5145, 0.9635], ["O", 0.3346, 0.2425, 0.7535], ["O", 0.9158, 0.3596, 0.8182], ["O", 0.4376, 0.447, 0.8722], ["Al", 0.6757, 0.6898, 0.6742], ["Al", 0.3136, 0.8589, 0.7866], ["Al", 0.839, 0.5337, 0.6739], ["O", 0.3333, 0.4693, 0.7125], ["O", 0.8206, 0.1441, 0.9639], ["O", 0.3395, 0.9675, 0.8272], ["O", 0.4127, 0.6482, 0.7773], ["Al", 0.0405, 0.1817, 0.6737], ["Al", 0.4105, 0.2643, 0.8753], ["N", 0.8723, 0.2072, 0.6528], ["Al", 0.0258, 0.6682, 0.8183], ["O", 0.4687, 0.9818, 0.9636], ["O", 0.9901, 0.5231, 0.6492], ["Al", 0.4908, 0.3236, 0.7784], ["O", 0.6937, 0.5303, 0.9079], ["O", 0.7727, 0.665, 0.8602], ["Al", 0.8243, 0.9974, 0.9477], ["O", 0.1836, 0.1723, 0.6943], ["Al", 0.507, 0.3438, 0.6643], ["Zn", 0.1706, 0.6941, 0.8873], ["O", 0.8436, 0.6674, 0.964], ["Al", 0.9699, 0.8117, 0.7155], ["O", 0.3447, 0.6831, 0.9636], ["Al", 0.9174, 0.3317, 0.7306], ["O", 0.5556, 0.7436, 0.6969], ["O", 0.8376, 0.8539, 0.6994], ["Al", 0.9923, 0.4143, 0.86], ["Al", 0.8485, 0.1112, 0.8355], ["O", 0.7102, 0.5644, 0.6969], ["Al", 0.2699, 0.2923, 0.8212], ["O", 0.9113, 0.731, 0.7497], ["Al", 0.6758, 0.2069, 0.8755], ["Al", 0.7797, 0.6409, 0.7746], ["N", 0.8033, 0.3673, 0.7041], ["Al", 0.8627, 0.9709, 0.7726], ["O", 0.5121, 0.5023, 0.9614], ["O", 0.8537, 0.5563, 0.7993], ["O", 0.1785, 0.8622, 0.6508], ["Al", 0.7811, 0.3631, 0.7931], ["O", 0.259, 0.1691, 0.8508], ["O", 0.8249, 0.3826, 0.8797], ["Al", 0.1979, 0.0076, 0.8216], ["Al", 0.3243, 0.3034, 0.7167], ["O", 0.9598, 0.2296, 0.8647], ["Al", 0.0212, 0.3195, 0.7915], ["O", 0.2221, 0.9567, 0.78], ["O", 0.8814, 0.9743, 0.8517], ["O", 0.1684, 0.5606, 0.6917], ["O", 0.4589, 0.266, 0.9141], ["O", 0.5376, 0.0167, 0.6487], ["Al", 0.8476, 0.8117, 0.8335], ["O", 0.0059, 0.6002, 0.8549], ["O", 0.6733, 0.8382, 0.964], ["Al", 0.7083, 0.9011, 0.7128], ["O", 0.0358, 0.0279, 0.6514], ["Al", 0.3013, 0.5948, 0.8088], ["N", 0.6964, 0.9385, 0.7527], ["O", 0.5217, 0.9507, 0.7925], ["O", 0.1733, 0.5104, 0.8772], ["O", 0.3618, 0.6884, 0.6498], ["O", 0.1176, 0.1399, 0.9078], ["Al", 0.5236, 0.0961, 0.8253], ["Al", 0.0229, 0.3985, 0.6721], ["Al", 0.3294, 0.5234, 0.6737], ["O", 0.3001, 0.1442, 0.9636], ["O", 0.4111, 0.6645, 0.8394], ["O", 0.4856, 0.0747, 0.7397], ["O", 0.9967, 0.6855, 0.6929], ["Al", 0.9864, 0.6576, 0.9473], ["O", 0.8145, 0.6637, 0.6485], ["Al", 0.6228, 0.0654, 0.758], ["O", 0.9923, 0.014, 0.9637], ["Al", 0.5813, 0.4162, 0.9368], ["Zn", 0.2674, 0.5893, 0.7367], ["O", 0.1588, 0.1313, 0.8013], ["Al", 0.1927, 0.0311, 0.6728], ["Al", 0.1615, 0.1634, 0.945], ["O", 0.1912, 0.684, 0.8055], ["O", 0.3475, 0.1715, 0.6499], ["O", 0.6469, 0.457, 0.7582], ["Al", 0.7107, 0.1896, 0.6735], ["O", 0.1595, 0.8097, 0.9633], ["N", 0.1674, 0.3651, 0.6531], ["Al", 0.5145, 0.8633, 0.6725], ["O", 0.6637, 0.0243, 0.6953], ["O", 0.0621, 0.4153, 0.7579], ["Al", 0.1761, 0.0776, 0.7642], ["O", 0.4424, 0.3906, 0.8079], ["Al", 0.9646, 0.0867, 0.8864], ["Al", 0.8535, 0.5685, 0.8827], ["O", 0.643, 0.327, 0.9616], ["O", 0.353, 0.8479, 0.6915], ["O", 0.1779, 0.9428, 0.7101], ["N", 0.753, 0.7893, 0.7964], ["O", 0.8149, 0.9868, 0.9097], ["O", 0.589, 0.2436, 0.7981], ["N", 0.672, 0.3387, 0.6525], ["Al", 0.3617, 0.5728, 0.8729], ["O", 0.0272, 0.8362, 0.8264], ["Zn", 0.5198, 0.1384, 0.9345], ["O", 0.7836, 0.2505, 0.7623]]}, "structure_after_r2scan": {"lattice_angstrom": [[9.228, 5.328, 0.0], [-9.228, 5.328, 0.0], [0.0, 0.0, 44.73]], "sites_fractional": [["Si", 0.9998, 0.5058, 0.6115], ["Si", 0.171, 0.8403, 0.6132], ["Si", 0.0061, 0.0057, 0.6133], ["Si", 0.1701, 0.3434, 0.6143], ["Si", 0.3414, 0.6729, 0.6123], ["Si", 0.3371, 0.1694, 0.6119], ["Si", 0.5005, 0.5056, 0.6143], ["Si", 0.6701, 0.8364, 0.6122], ["Si", 0.5107, 0.0069, 0.6123], ["Si", 0.6712, 0.3354, 0.6134], ["Si", 0.831, 0.6687, 0.6119], ["Si", 0.8437, 0.1769, 0.6146], ["C", 0.171, 0.6725, 0.6], ["C", 0.3385, 0.0036, 0.5991], ["C", 0.1709, 0.1731, 0.5995], ["C", 0.3362, 0.5048, 0.5987], ["C", 0.5044, 0.8385, 0.598], ["C", 0.503, 0.3377, 0.5995], ["C", 0.6668, 0.6692, 0.598], ["C", 0.8389, 0.0055, 0.6001], ["C", 0.6741, 0.1722, 0.5985], ["C", 0.8344, 0.5039, 0.5981], ["C", 0.0024, 0.837, 0.5996], ["C", 0.005, 0.3413, 0.5983], ["Si", 0.1675, 0.6677, 0.5567], ["Si", 0.3343, 0.0005, 0.5565], ["Si", 0.1673, 0.1683, 0.5568], ["Si", 0.3337, 0.5005, 0.5567], ["Si", 0.5008, 0.8341, 0.5562], ["Si", 0.5005, 0.3343, 0.5569], ["Si", 0.666, 0.6666, 0.5563], ["Si", 0.8344, 0.0012, 0.5571], ["Si", 0.6684, 0.1678, 0.5566], ["Si", 0.8329, 0.4999, 0.5562], ["Si", 0.0002, 0.8341, 0.5567], ["Si", 0.0007, 0.3345, 0.5565], ["C", 0.1667, 0.5, 0.5424], ["C", 0.3333, 0.8333, 0.5424], ["C", 0.1667, 1.0, 0.5424], ["C", 0.3333, 0.3333, 0.5424], ["C", 0.5, 0.6667, 0.5424], ["C", 0.5, 0.1667, 0.5424], ["C", 0.6667, 0.5, 0.5424], ["C", 0.8333, 0.8333, 0.5424], ["C", 0.6667, 1.0, 0.5424], ["C", 0.8333, 0.3333, 0.5424], ["C", 0.0, 0.6667, 0.5424], ["C", 0.0, 0.1667, 0.5424], ["Si", 0.1667, 0.5, 0.5001], ["Si", 0.3333, 0.8333, 0.5001], ["Si", 0.1667, 1.0, 0.5001], ["Si", 0.3333, 0.3333, 0.5001], ["Si", 0.5, 0.6667, 0.5001], ["Si", 0.5, 0.1667, 0.5001], ["Si", 0.6667, 0.5, 0.5001], ["Si", 0.8333, 0.8333, 0.5001], ["Si", 0.6667, 1.0, 0.5001], ["Si", 0.8333, 0.3333, 0.5001], ["Si", 0.0, 0.6667, 0.5001], ["Si", 0.0, 0.1667, 0.5001], ["C", 0.1667, 0.6667, 0.486], ["C", 0.3333, 0.0, 0.486], ["C", 0.1667, 0.1667, 0.486], ["C", 0.3333, 0.5, 0.486], ["C", 0.5, 0.8333, 0.486], ["C", 0.5, 0.3333, 0.486], ["C", 0.6667, 0.6667, 0.486], ["C", 0.8333, 0.0, 0.486], ["C", 0.6667, 0.1667, 0.486], ["C", 0.8333, 0.5, 0.486], ["C", 0.0, 0.8333, 0.486], ["C", 0.0, 0.3333, 0.486], ["Si", 0.1667, 0.6667, 0.4438], ["Si", 0.3333, 0.0, 0.4438], ["Si", 0.1667, 0.1667, 0.4438], ["Si", 0.3333, 0.5, 0.4438], ["Si", 0.5, 0.8333, 0.4438], ["Si", 0.5, 0.3333, 0.4438], ["Si", 0.6667, 0.6667, 0.4438], ["Si", 0.8333, 0.0, 0.4438], ["Si", 0.6667, 0.1667, 0.4438], ["Si", 0.8333, 0.5, 0.4438], ["Si", 0.0, 0.8333, 0.4438], ["Si", 0.0, 0.3333, 0.4438], ["C", 1.0, 0.5, 0.4298], ["C", 0.1667, 0.8333, 0.4298], ["C", 0.0, 0.0, 0.4298], ["C", 0.1667, 0.3333, 0.4298], ["C", 0.3333, 0.6667, 0.4298], ["C", 0.3333, 0.1667, 0.4298], ["C", 0.5, 0.5, 0.4298], ["C", 0.6667, 0.8333, 0.4298], ["C", 0.5, 1.0, 0.4298], ["C", 0.6667, 0.3333, 0.4298], ["C", 0.8333, 0.6667, 0.4298], ["C", 0.8333, 0.1667, 0.4298], ["Si", 1.0, 0.5, 0.3875], ["Si", 0.1667, 0.8333, 0.3875], ["Si", 0.0, 0.0, 0.3875], ["Si", 0.1667, 0.3333, 0.3875], ["Si", 0.3333, 0.6667, 0.3875], ["Si", 0.3333, 0.1667, 0.3875], ["Si", 0.5, 0.5, 0.3875], ["Si", 0.6667, 0.8333, 0.3875], ["Si", 0.5, 1.0, 0.3875], ["Si", 0.6667, 0.3333, 0.3875], ["Si", 0.8333, 0.6667, 0.3875], ["Si", 0.8333, 0.1667, 0.3875], ["C", 0.1667, 0.6667, 0.3734], ["C", 0.3333, 0.0, 0.3734], ["C", 0.1667, 0.1667, 0.3734], ["C", 0.3333, 0.5, 0.3734], ["C", 0.5, 0.8333, 0.3734], ["C", 0.5, 0.3333, 0.3734], ["C", 0.6667, 0.6667, 0.3734], ["C", 0.8333, 0.0, 0.3734], ["C", 0.6667, 0.1667, 0.3734], ["C", 0.8333, 0.5, 0.3734], ["C", 0.0, 0.8333, 0.3734], ["C", 0.0, 0.3333, 0.3734], ["H", 0.1667, 0.6667, 0.3495], ["H", 0.3333, 0.0, 0.3495], ["H", 0.1667, 0.1667, 0.3495], ["H", 0.3333, 0.5, 0.3495], ["H", 0.5, 0.8333, 0.3495], ["H", 0.5, 0.3333, 0.3495], ["H", 0.6667, 0.6667, 0.3495], ["H", 0.8333, 0.0, 0.3495], ["H", 0.6667, 0.1667, 0.3495], ["H", 0.8333, 0.5, 0.3495], ["H", 0.0, 0.8333, 0.3495], ["H", 0.0, 0.3333, 0.3495], ["Si", 0.9954, 0.495, 0.9993], ["Si", 0.1621, 0.8268, 0.0009], ["Si", 0.9959, 0.9978, 0.0013], ["Si", 0.1631, 0.3273, 0.9984], ["Si", 0.331, 0.6624, 0.0007], ["Si", 0.3229, 0.1584, 0.9997], ["Si", 0.4977, 0.4935, 0.999], ["Si", 0.6635, 0.8291, 0.0009], ["Si", 0.4933, 0.9939, 0.0005], ["Si", 0.6604, 0.3279, 0.9989], ["Si", 0.8299, 0.6621, 0.9998], ["Si", 0.8288, 0.1614, 0.9991], ["C", 0.1641, 0.6618, 0.0143], ["C", 0.3281, 0.9949, 0.014], ["C", 0.1616, 0.1628, 0.0149], ["C", 0.3315, 0.4957, 0.0126], ["C", 0.4974, 0.83, 0.0143], ["C", 0.4939, 0.3269, 0.0131], ["C", 0.6628, 0.6615, 0.0134], ["C", 0.8291, 0.9955, 0.0147], ["C", 0.6618, 0.1625, 0.0128], ["C", 0.8276, 0.4941, 0.0137], ["C", 0.9972, 0.8304, 0.0137], ["C", 0.9969, 0.3293, 0.0127], ["Si", 0.1663, 0.6657, 0.0564], ["Si", 0.3322, 0.9991, 0.0563], ["Si", 0.1658, 0.1662, 0.0565], ["Si", 0.333, 0.499, 0.0557], ["Si", 0.4997, 0.833, 0.0565], ["Si", 0.4988, 0.3324, 0.0558], ["Si", 0.6659, 0.6654, 0.0561], ["Si", 0.8328, 0.9995, 0.0565], ["Si", 0.666, 0.1663, 0.0558], ["Si", 0.8319, 0.4985, 0.0559], ["Si", 0.9998, 0.833, 0.0563], ["Si", 0.9995, 0.3326, 0.0555], ["C", 0.1667, 0.5, 0.0702], ["C", 0.3333, 0.8333, 0.0702], ["C", 0.1667, 1.0, 0.0702], ["C", 0.3333, 0.3333, 0.0702], ["C", 0.5, 0.6667, 0.0702], ["C", 0.5, 0.1667, 0.0702], ["C", 0.6667, 0.5, 0.0702], ["C", 0.8333, 0.8333, 0.0702], ["C", 0.6667, 1.0, 0.0702], ["C", 0.8333, 0.3333, 0.0702], ["C", 0.0, 0.6667, 0.0702], ["C", 0.0, 0.1667, 0.0702], ["Si", 0.1667, 0.5, 0.1126], ["Si", 0.3333, 0.8333, 0.1126], ["Si", 0.1667, 1.0, 0.1126], ["Si", 0.3333, 0.3333, 0.1126], ["Si", 0.5, 0.6667, 0.1126], ["Si", 0.5, 0.1667, 0.1126], ["Si", 0.6667, 0.5, 0.1126], ["Si", 0.8333, 0.8333, 0.1126], ["Si", 0.6667, 1.0, 0.1126], ["Si", 0.8333, 0.3333, 0.1126], ["Si", 0.0, 0.6667, 0.1126], ["Si", 0.0, 0.1667, 0.1126], ["C", 0.1667, 0.6667, 0.1267], ["C", 0.3333, 0.0, 0.1267], ["C", 0.1667, 0.1667, 0.1267], ["C", 0.3333, 0.5, 0.1267], ["C", 0.5, 0.8333, 0.1267], ["C", 0.5, 0.3333, 0.1267], ["C", 0.6667, 0.6667, 0.1267], ["C", 0.8333, 0.0, 0.1267], ["C", 0.6667, 0.1667, 0.1267], ["C", 0.8333, 0.5, 0.1267], ["C", 0.0, 0.8333, 0.1267], ["C", 0.0, 0.3333, 0.1267], ["Si", 0.1667, 0.6667, 0.1689], ["Si", 0.3333, 0.0, 0.1689], ["Si", 0.1667, 0.1667, 0.1689], ["Si", 0.3333, 0.5, 0.1689], ["Si", 0.5, 0.8333, 0.1689], ["Si", 0.5, 0.3333, 0.1689], ["Si", 0.6667, 0.6667, 0.1689], ["Si", 0.8333, 0.0, 0.1689], ["Si", 0.6667, 0.1667, 0.1689], ["Si", 0.8333, 0.5, 0.1689], ["Si", 0.0, 0.8333, 0.1689], ["Si", 0.0, 0.3333, 0.1689], ["C", 1.0, 0.5, 0.1828], ["C", 0.1667, 0.8333, 0.1828], ["C", 0.0, 0.0, 0.1828], ["C", 0.1667, 0.3333, 0.1828], ["C", 0.3333, 0.6667, 0.1828], ["C", 0.3333, 0.1667, 0.1828], ["C", 0.5, 0.5, 0.1828], ["C", 0.6667, 0.8333, 0.1828], ["C", 0.5, 1.0, 0.1828], ["C", 0.6667, 0.3333, 0.1828], ["C", 0.8333, 0.6667, 0.1828], ["C", 0.8333, 0.1667, 0.1828], ["Si", 1.0, 0.5, 0.2252], ["Si", 0.1667, 0.8333, 0.2252], ["Si", 0.0, 0.0, 0.2252], ["Si", 0.1667, 0.3333, 0.2252], ["Si", 0.3333, 0.6667, 0.2252], ["Si", 0.3333, 0.1667, 0.2252], ["Si", 0.5, 0.5, 0.2252], ["Si", 0.6667, 0.8333, 0.2252], ["Si", 0.5, 1.0, 0.2252], ["Si", 0.6667, 0.3333, 0.2252], ["Si", 0.8333, 0.6667, 0.2252], ["Si", 0.8333, 0.1667, 0.2252], ["C", 0.1667, 0.6667, 0.2393], ["C", 0.3333, 0.0, 0.2393], ["C", 0.1667, 0.1667, 0.2393], ["C", 0.3333, 0.5, 0.2393], ["C", 0.5, 0.8333, 0.2393], ["C", 0.5, 0.3333, 0.2393], ["C", 0.6667, 0.6667, 0.2393], ["C", 0.8333, 0.0, 0.2393], ["C", 0.6667, 0.1667, 0.2393], ["C", 0.8333, 0.5, 0.2393], ["C", 0.0, 0.8333, 0.2393], ["C", 0.0, 0.3333, 0.2393], ["H", 0.1667, 0.6667, 0.2632], ["H", 0.3333, 0.0, 0.2632], ["H", 0.1667, 0.1667, 0.2632], ["H", 0.3333, 0.5, 0.2632], ["H", 0.5, 0.8333, 0.2632], ["H", 0.5, 0.3333, 0.2632], ["H", 0.6667, 0.6667, 0.2632], ["H", 0.8333, 0.0, 0.2632], ["H", 0.6667, 0.1667, 0.2632], ["H", 0.8333, 0.5, 0.2632], ["H", 0.0, 0.8333, 0.2632], ["H", 0.0, 0.3333, 0.2632], ["O", 0.9881, 0.6502, 0.9087], ["O", 0.6194, 0.0704, 0.9051], ["O", 0.3257, 0.8142, 0.9087], ["Al", 0.319, 0.8159, 0.9465], ["O", 0.4794, 0.293, 0.7029], ["O", 0.0002, 0.991, 0.7483], ["O", 0.9929, 0.2584, 0.7033], ["O", 0.286, 0.7635, 0.7489], ["O", 0.1781, 0.375, 0.8124], ["Al", 0.5753, 0.782, 0.782], ["N", 0.5165, 0.6761, 0.898], ["O", 0.1689, 0.3118, 0.9625], ["Al", 0.6087, 0.5808, 0.8829], ["Al", 0.1636, 0.7129, 0.6788], ["Zn", 0.5823, 0.88, 0.8985], ["O", 0.6582, 0.8206, 0.6484], ["O", 0.6745, 0.0777, 0.8431], ["N", 0.4927, 0.5009, 0.6536], ["Al", 0.6597, 0.3989, 0.7187], ["Zn", 0.5001, 0.6581, 0.941], ["O", 0.9011, 0.1018, 0.7976], ["Al", 0.3286, 0.9097, 0.7243], ["O", 0.5234, 0.1895, 0.858], ["O", 0.9955, 0.5104, 0.9634], ["O", 0.3264, 0.2212, 0.7529], ["O", 0.9098, 0.3369, 0.8181], ["O", 0.4329, 0.4257, 0.8723], ["Al", 0.671, 0.6777, 0.6736], ["Al", 0.3078, 0.836, 0.7863], ["Al", 0.8348, 0.5242, 0.6734], ["O", 0.3293, 0.4547, 0.7119], ["O", 0.8179, 0.1386, 0.9633], ["O", 0.3322, 0.9432, 0.8264], ["O", 0.4077, 0.6267, 0.7769], ["Al", 0.0391, 0.1739, 0.6733], ["Al", 0.4038, 0.2416, 0.875], ["N", 0.8706, 0.2009, 0.6525], ["Al", 0.0203, 0.6448, 0.8181], ["O", 0.4658, 0.9739, 0.9634], ["O", 0.9889, 0.5166, 0.6492], ["Al", 0.4835, 0.2983, 0.778], ["O", 0.6899, 0.5128, 0.908], ["O", 0.7668, 0.6419, 0.8597], ["Al", 0.8216, 0.9908, 0.9476], ["O", 0.178, 0.1588, 0.6944], ["Al", 0.5056, 0.3363, 0.6642], ["Zn", 0.1644, 0.6712, 0.888], ["O", 0.8429, 0.6652, 0.9636], ["Al", 0.9641, 0.8003, 0.7163], ["O", 0.3425, 0.6771, 0.9634], ["Al", 0.912, 0.316, 0.7303], ["O", 0.5477, 0.7295, 0.6961], ["O", 0.8291, 0.8363, 0.699], ["Al", 0.9868, 0.3932, 0.8599], ["Al", 0.8431, 0.0884, 0.8352], ["O", 0.7012, 0.5477, 0.696], ["Al", 0.2611, 0.2664, 0.8205], ["O", 0.8994, 0.7041, 0.7489], ["Al", 0.6699, 0.1853, 0.8749], ["Al", 0.772, 0.6175, 0.7748], ["N", 0.7995, 0.3546, 0.704], ["Al", 0.8561, 0.9467, 0.7722], ["O", 0.5091, 0.4935, 0.9611], ["O", 0.848, 0.5329, 0.7989], ["O", 0.175, 0.8543, 0.6506], ["Al", 0.7748, 0.34, 0.7934], ["O", 0.2517, 0.1455, 0.8504], ["O", 0.8174, 0.3616, 0.8788], ["Al", 0.1914, 0.9838, 0.8209], ["Al", 0.3196, 0.2884, 0.7166], ["O", 0.9541, 0.2086, 0.8641], ["Al", 0.0131, 0.2966, 0.7909], ["O", 0.217, 0.9341, 0.7791], ["O", 0.8775, 0.953, 0.8516], ["O", 0.165, 0.5517, 0.6916], ["O", 0.459, 0.2494, 0.9137], ["O", 0.537, 0.0099, 0.6486], ["Al", 0.8426, 0.79, 0.8332], ["O", 0.001, 0.5782, 0.8547], ["O", 0.6701, 0.8333, 0.9637], ["Al", 0.7012, 0.8849, 0.7125], ["O", 0.0337, 0.0214, 0.6508], ["Al", 0.2947, 0.5705, 0.8082], ["N", 0.6902, 0.9172, 0.7526], ["O", 0.5154, 0.9274, 0.7922], ["O", 0.1674, 0.489, 0.8773], ["O", 0.3593, 0.6798, 0.6494], ["O", 0.1163, 0.1295, 0.9078], ["Al", 0.5166, 0.071, 0.8251], ["Al", 0.0205, 0.39, 0.6718], ["Al", 0.3283, 0.5148, 0.6733], ["O", 0.2973, 0.1421, 0.9637], ["O", 0.4036, 0.6391, 0.8389], ["O", 0.481, 0.0562, 0.7402], ["O", 0.9908, 0.6766, 0.6926], ["Al", 0.9832, 0.6517, 0.9471], ["O", 0.8106, 0.6551, 0.6482], ["Al", 0.6181, 0.0448, 0.7581], ["O", 0.99, 0.01, 0.9636], ["Al", 0.5743, 0.4016, 0.9368], ["Zn", 0.2609, 0.5712, 0.7361], ["O", 0.1517, 0.106, 0.8003], ["Al", 0.1888, 0.0201, 0.6726], ["Al", 0.1583, 0.1585, 0.9452], ["O", 0.1849, 0.6601, 0.8048], ["O", 0.3446, 0.1651, 0.6498], ["O", 0.6382, 0.4355, 0.758], ["Al", 0.7076, 0.1788, 0.6732], ["O", 0.1573, 0.8052, 0.9627], ["N", 0.1657, 0.3575, 0.6528], ["Al", 0.5105, 0.8532, 0.672], ["O", 0.6603, 0.0113, 0.6952], ["O", 0.0563, 0.3964, 0.7577], ["Al", 0.1697, 0.0536, 0.7632], ["O", 0.4338, 0.3634, 0.8075], ["Al", 0.9624, 0.0691, 0.8861], ["Al", 0.8484, 0.548, 0.8825], ["O", 0.6418, 0.3193, 0.9617], ["O", 0.3487, 0.838, 0.6908], ["O", 0.1751, 0.9298, 0.7102], ["N", 0.7467, 0.7671, 0.7961], ["O", 0.8131, 0.9703, 0.9096], ["O", 0.5832, 0.2197, 0.7979], ["N", 0.6706, 0.3323, 0.6521], ["Al", 0.3561, 0.5516, 0.8728], ["O", 0.0208, 0.8126, 0.8258], ["Zn", 0.53, 0.1305, 0.9343], ["O", 0.7799, 0.2298, 0.7623]]}, "definitions": "The barrier for holes is the channel's valence edge less the insulator's, and that for electrons is the insulator's conduction edge less the channel's. By our own rule, the glass's valence edge passes over one filled level for every 20 anions, which in oxides usually puts it 0.2 to 0.7 eV under the highest, and with nitrogen can put it further. Its conduction edge passes over up to as many empty levels that are spread over fewer than ten atoms.", "run_times": ["r²SCAN and HSE06 on the channel's crystal (8 atoms): 8 s on 16 vCPUs (Intel Xeon).", "melt, quench and vibrations of the glass with PET-MAD, 6 runs (124 atoms): 5,205 to 5,623 s each on 4 vCPUs (AMD EPYC).", "r²SCAN relaxation of the glass in the DFT code, 6 runs (124 atoms): 163 to 398 s each on 16 vCPUs (Intel Xeon).", "levels of the glass in the DFT code, once with HSE06 and twice with dielectric-dependent PBE0, 6 runs (124 atoms): 211 to 761 s each on 16 vCPUs (Intel Xeon).", "melt and quench of the insulator on the channel with PET-MAD, 10 runs (296 atoms): 1,237 to 4,308 s each on 16 vCPUs (AMD EPYC).", "r²SCAN relaxation of the stack in the DFT code, 10 runs (392 atoms): 179 to 520 s each on 16 vCPUs (Intel Xeon)."]}